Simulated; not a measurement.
{"formula": "Ag4Ni3Sb2O10", "space_group": "C2/m", "property": "band gap", "method": {"name": "HSE06, without phonons or spin–orbit coupling, but for the values that name the coupling", "program": "dft", "known_error": "In our tests on 44 magnetic insulators of 3d metals, HSE06 missed the measured gap, mostly an edge of absorption, by 0.7 eV on average, and was usually too wide."}, "notes": ["Whether the gap is direct is judged in the zone of the magnetic cell, which is twice as large as the crystal's primitive cell and folds its bands.", "That is with the moments along c, and is only an estimate, since a magnet's band edges may be other states in the two methods.", "The remaining notes are on the crystal's structure and ground state.", "r²SCAN+U can choose the wrong magnetic order, or give one to a crystal that really has none."], "structure": {"cell": {"a": 5.312, "b": 15.271, "c": 6.505, "beta": 105.9}, "sites": [["Ag", "4g", 0, 0.1002, 0], ["Ag", "4g", 0, 0.3019, 0], ["Ni", "2c", 0, 0, 0.5], ["Ni", "4h", 0, 0.1999, 0.5], ["Sb", "4h", 0, 0.3992, 0.5], ["O", "4i", 0.3996, 0, 0.6651], ["O", "8j", 0.1065, 0.3039, 0.334], ["O", "8j", 0.1238, 0.1, 0.3352]], "relaxed_in": "r²SCAN+U (U = 2.4 eV on Ni)", "starting_structure": "a guess, made by putting other elements into another crystal's structure, and relaxing or resizing it with learned potentials"}, "values": {"band_gap_eV": 2.04, "gap_type": "direct", "least_direct_gap_eV": 2.04, "band_gap_with_spin_orbit_eV": 2.03, "sizes_of_the_largest_moments_within_atomic_spheres_μB": {"Ni": 1.71}}, "ground_state": {"method": "r²SCAN+U", "program": "dft", "energy_above_hull_meV_per_atom": 0, "band_gap_eV": 1.12, "band_gap_with_spin_orbit_eV": 1.11, "magnetic_order": "antiferromagnetic"}, "notes_on_the_results": {"notes": ["The gap with spin–orbit coupling is HSE06's, less the 0.01 eV that the coupling takes from the gap in r²SCAN+U on this structure."]}, "run_times": {"this_property": ["HSE06 single point with band energies (38 atoms, 18 k-points, bands at 6 k-points, spin-polarised): 1.7 min on 32 vCPUs (AMD EPYC)."]}}